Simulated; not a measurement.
{"formula": "LaPdSiN", "space_group": "P4/nmm", "property": "Bader charges", "method": {"name": "r²SCAN, with Bader's analysis of the density", "program": "our DFT code", "known_error": "In our tests on over 100 crystals, our DFT code's and VASP's mean charges of an element differed by 0.01 e in the median, and by about 0.3 e at most, in perchlorates, where our DFT code's match a calculation with all the electrons."}, "notes": ["A Bader charge is not an oxidation state: in a salt it's usually smaller, and in an alloy it also counts how the atoms share the space.", "Our own script averages the atoms' charges, and gives any maximum of the density on a bond between two like atoms of a non-metal or metalloid to those atoms.", "Electrons between the atoms, as in an electride, count as an atom's unless the density has a maximum there."], "structure": {"origin_choice": 2, "cell": {"a": 3.962, "c": 8.529}, "sites": [["La", "2c", 0.25, 0.25, 0.3468], ["Pd", "2a", 0.75, 0.25, 0], ["Si", "2c", 0.25, 0.25, 0.8361], ["N", "2c", 0.25, 0.25, 0.6316]], "relaxed_in": "r²SCAN", "starting_structure": "a calculated one from the Alexandria database"}, "values": {"mean_charges_e": {"La": 1.74, "Pd": -0.79, "Si": 1.13, "N": -2.08}, "mean_basin_volumes_Å3": {"La": 20.6, "Pd": 18.8, "Si": 10.9, "N": 16.7}}, "ground_state": {"method": "r²SCAN", "program": "our DFT code", "energy_above_hull_meV_per_atom": 0, "magnetic_order": "none"}, "run_times": {"this_property": ["Our DFT code, r²SCAN single point with Bader charges (8 atoms, 648 k-points): 20 s on 4 vCPUs (AMD EPYC)."]}}